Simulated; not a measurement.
{"formula": "Eu3Zn2Sb3O14", "space_group": "R-3m", "property": "Mössbauer parameters", "of": {"nucleus": "121Sb"}, "method": {"name": "r²SCAN", "program": "dft", "known_error": "In our tests its isomer shifts missed 16 measured ones by 0.5 mm/s on average, and its quadrupole couplings missed 83 measured ones of various elements, three of them Sb's, by 10% in the median."}, "notes": ["The parameters are for atoms at rest. Velocities are for the γ ray of 37.13 keV. The coupling is eQVzz, for the ground level's tabulated quadrupole moment Q of −543 mb (Stone, IAEA, INDC(NDS)-0833, 2021).", "The hyperfine field rests on the calculated magnetic order, leaves out its orbital and dipolar parts, and isn't given as a value. At Sb in Pd₂MnSb it was 15% too large (Phys. Rev. C 13, OSTI 7362589).", "The isomer shift is against InSb, from the density at the nucleus by a straight line that is fitted to the measured shifts of 16 sites. In our tests that line put InSb itself at +0.47 mm/s, and not at zero. How well it ranks similar crystals hasn't been tested.", "Spin–orbit coupling is left out, which can move the gradients at and beside Eu and Sb. In our tests it moved some heavy elements' by next to nothing, and Bi's in Bi₂Se₃ by over half.", "The gradients are those of the magnetic state, whose order, uneven filling of the orbitals or slight distortion can give a site a gradient or an asymmetry that the structure's symmetry forbids.", "The remaining notes are on the crystal's structure and ground state.", "r²SCAN puts Eu's filled 4f levels too high, which narrows the gap of a compound of divalent Eu or closes it, and its volume can be 5% too small. It also binds trivalent Eu too weakly, by about 0.6 eV for each Eu atom beyond its usual error, in our test against measurement.", "Beside the open 4f shell of trivalent Ce, Eu or Yb, the gap in r²SCAN usually opens at the 4f levels, and was 4 to 8 times too narrow in our tests on five oxides.", "r²SCAN can choose the wrong magnetic order, or give one to a crystal that really has none."], "caution": "The crystal's structure or ground state is in some doubt; see the notes after the results.", "values": {"sites": {"Sb": {"isomer_shift_mm_per_s": 8.15, "quadrupole_coupling_mm_per_s": 6.45, "Vzz_1e21_V_per_m2": -14.7, "asymmetry": 0.09, "Vzz_axis": "along c (towards a neighbouring O)", "contact_hyperfine_field_T": null}}}, "structure": {"cell": {"a": 7.431, "c": 17.205}, "sites": [["Eu", "9d", 0.5, 0, 0.5], ["Zn", "3a", 0, 0, 0], ["Zn", "3b", 0, 0, 0.5], ["Sb", "9e", 0.5, 0, 0], ["O", "6c", 0, 0, 0.1111], ["O", "18h", 0.132, 0.868, 0.6878], ["O", "18h", 0.1469, 0.8531, 0.445]], "relaxed_in": "r²SCAN", "starting_structure": "a guess, made by putting other elements into another crystal's structure, and relaxing or resizing it with learned potentials"}, "ground_state": {"method": "r²SCAN", "program": "dft", "energy_above_hull_meV_per_atom": 0, "magnetic_order": "ferromagnetic", "kind_of_order_is_decided_in_this_method": false}, "notes_on_the_results": {"notes": ["At Sb the calculation gives a contact hyperfine field of +6.8 T, counted as positive along the crystal's net spin moment.", "By Löwdin's projections, Sb's valence shell holds 0.96 s and 1.76 p electrons, of which the p orbital along the axis of Vzz holds 0.59 electrons, and the two across it 0.59 each on average. These counts move charge from anions to cations, so they compare only between sites with like neighbours, and to about 0.03 electron. In our tests an imbalance of under 0.2 electron followed the gradient poorly. In a few test crystals an s electron was worth about −19 mm/s of shift, and a p electron +1.", "The remaining notes are on the crystal's structure and ground state.", "Its Eu has a moment of about 6 μB, which marks it as trivalent, or nearly so. The real trivalent ion has no moment in its ground state, since its orbital moment, which is left out here, cancels its spin. r²SCAN also puts its one empty majority-spin 4f level at or just above the Fermi level, which closes any real gap or makes it far too narrow.", "The magnetic order is undecided, since the lowest states are too close to rank with confidence.", "The gap depends on the order: in r²SCAN and on the same k-points, another state, with opposed spins and no net moment, has a gap that is 0.10 eV wider."]}, "run_times": {"this_property": ["r²SCAN single point with electric field gradients (22 atoms, 196 k-points, spin-polarised): 33 s on 16 vCPUs (Intel Xeon).", "r²SCAN single point (22 atoms, 196 k-points, spin-polarised): 59 s on 16 vCPUs (Intel Xeon).", "Together these used 25 vCPU-minutes."]}}